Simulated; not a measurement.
{"formula": "NaCuHfS3", "space_group": "P2_1/m", "property": "refractive index and optical absorption", "method": {"name": "r²SCAN by independent particles, moved to HSE06's gap, without excitons, local fields, phonons or spin–orbit coupling", "program": "dft", "known_error": "In our tests on 54 crystals with direct gaps over 1.2 eV, it missed the refractive index measured below the gap by 3% on average, while Abbe numbers were about a quarter too high, and absorption near the edge was often only half the measured."}, "notes": ["The onsets share the error of HSE06's gap. In our tests on nine compounds of Cu with an early transition metal, HSE06 was usually too wide, by 0.3 eV on average, and in two such oxides of Ag it was within 0.25.", "The remaining notes are on the crystal's structure and ground state.", "r²SCAN puts Cu's and Ag's filled d levels too high, so such a compound's gap is typically 0.6 to 1.1 eV too narrow, and can close."], "caution": "Some of these results are doubtful; see the notes after them.", "values": {"refractive_index_at_long_wavelengths": 2.54, "electronic_permittivity": 6.45, "refractive_index_at_589_nm": 2.78, "refractive_index_at_589_nm_by_polarisation": {"at 28° from a": 2.52, "along b": 2.86, "at 45° from c": 2.94}, "birefringence_at_long_wavelengths": 0.294, "birefringence_at_589_nm": 0.425, "abbe_number": null, "onset_of_direct_absorption_at_1_per_μm_eV": 2.25, "onset_above_band_gap_eV": 0.96, "onset_of_direct_absorption_at_10_per_μm_eV": 3.17, "direct_absorption_at_589_nm_per_μm": 0.81, "efficiency_of_an_ideal_solar_cell_0.5_μm_thick_by_direct_absorption_percent": 14.8}, "structure": {"cell": {"a": 7.603, "b": 3.689, "c": 8.88, "beta": 106.89}, "sites": [["Na", "2e", 0.2314, 0.25, 0.2751], ["Cu", "2e", 0.0833, 0.25, 0.5954], ["Hf", "2e", 0.6876, 0.25, 0.1681], ["S", "2e", 0.0931, 0.25, 0.8547], ["S", "2e", 0.559, 0.25, 0.8568], ["S", "2e", 0.7565, 0.25, 0.4598]], "relaxed_in": "r²SCAN", "starting_structure": "a calculated one from the Alexandria database"}, "ground_state": {"method": "r²SCAN", "program": "dft", "energy_above_hull_meV_per_atom": 0, "magnetic_order": "none"}, "notes_on_the_results": {"notes": ["Every transition is moved up by 0.67 eV, which makes the least direct gap 1.33 eV, as in HSE06. The band gap in HSE06 is 1.30 eV, and without phonons nothing is absorbed between the two.", "The transition across r²SCAN's least direct gap, at Γ, is forbidden or nearly so: its Kane energy 2|p|²/m is under 0.01 eV. The first transition at that point whose mean Kane energy is 1 eV or more lies 1.67 eV higher.", "Direct absorption that is under 1 per μm, but can still matter in a thick piece, begins at the least direct gap of 1.33 eV.", "Some polarisation reaches 1 per μm at 2.02 eV, and at 2.32 eV all of them do, a spread of 0.30 eV. The first polarisation lies at 47° from c and the last along b, 90° apart.", "Up to 8 eV, the mean ε₂, smoothed by 0.1 eV, has peaks of 8.0 at 4.0 eV and 7.4 at 7.3 eV.", "Light of 589 nm lies above the direct gap, so the index there is the real part of a complex one, which we haven't tested and which can change fast with the wavelength. The mean index rises by 0.2311 from 656 to 486 nm, for an Abbe number of 7.7, which doesn't count, since the crystal absorbs at or near those wavelengths.", "Sunlight (AM1.5G) offers 35.9 mA/cm² above the band gap of 1.30 eV, of which a film 500 nm thick on a mirror, with no reflection at its front, absorbs 16.4. With only the radiative loss of a perfect absorber with that gap, a film's efficiency would be 14.8%. That is as uncertain as the absorption near the edge.", "The shift exceeds the gap that it corrects, so the strength of the absorption near the edge is uncertain."]}, "run_times": {"this_property": ["HSE06 single point with band energies (12 atoms, 70 k-points, bands at 3 k-points): 46 s on 16 vCPUs (Intel Xeon).", "r²SCAN single point with independent-particle optics (12 atoms, 140 k-points, 70-point k-mesh for the optics, 129 bands, k·p interpolation between the k-points): 72 s on 4 vCPUs (Intel Xeon).", "r²SCAN single point with independent-particle optics (12 atoms, 140 k-points, 1 k-point for the optics, 28 empty bands): 31 s on 4 vCPUs (Intel Xeon).", "Together these used 19 vCPU-minutes."]}}